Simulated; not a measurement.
{"formula": "Rb4PbBr6", "space_group": "R-3c", "property": "infrared spectrum", "method": {"name": "r²SCAN+rVV10, from the harmonic vibrations at Γ and the Born charges, with the response to a field in r²SCAN", "program": "dft", "known_error": "In our tests of r²SCAN on 200 measured infrared and Raman lines of 41 crystals, half of the frequencies were within 1.6% and nine in ten within 7%, soft ones worst, but no intensity was compared with a measurement."}, "notes": ["By symmetry, the optical modes are 4A1g + 10Eg, seen in Raman spectra alone; 6A2u + 11Eu, seen in infrared spectra alone; and 5A1u + 6A2g, seen in neither.", "Only a few kinds of bond are examined in naming a mode's motion, so it may also stretch others.", "The lines are at their harmonic, transverse frequencies. Stability away from Γ wasn't calculated. Intensities are areas, averaged over directions and for a mole of the formula as it's written. A relative one has the largest as 100, and is null where symmetry forbids the line. Brackets give the direction of the field that is absorbed. Only the main shares of the kinetic energy are given.", "The values leave out spin–orbit coupling.", "The remaining notes are on the crystal's structure and ground state.", "Without spin–orbit coupling, the gap in r²SCAN+rVV10 of a halide of Tl or Pb is typically about 10% too narrow.", "With spin–orbit coupling a gap in r²SCAN+rVV10 is usually too narrow, so it needn't be nearer the real one than the gap without."], "structure": {"cell": {"a": 13.19, "c": 16.374}, "sites": [["Rb", "6a", 0, 0, 0.25], ["Rb", "18e", 0.3823, 0, 0.25], ["Pb", "6b", 0, 0, 0], ["Br", "36f", 0.0338, 0.2004, 0.3931]], "relaxed_in": "r²SCAN+rVV10", "starting_structure": "a measured one from the Crystallography Open Database"}, "values": {"infrared_active_lines": 17, "strongest_line_cm-1": 95, "its_intensity_km_per_mol": 253, "total_intensity_km_per_mol": 778, "highest_polar_longitudinal_frequency_cm-1": 142, "lines": [{"frequency_cm-1": 24, "symmetry": "Eg", "relative_intensity": null, "raman_active": true, "kinetic_energy": "Rb 51%, Br 49%"}, {"frequency_cm-1": 36, "symmetry": "Eu (⊥ c)", "relative_intensity": 0, "raman_active": false, "kinetic_energy": "Br 51%, Pb 43%"}, {"frequency_cm-1": 39, "symmetry": "A1u", "relative_intensity": null, "raman_active": false, "kinetic_energy": "Pb 47%, Br 43%"}, {"frequency_cm-1": 42, "symmetry": "A2u (∥ c)", "relative_intensity": 0, "raman_active": false, "kinetic_energy": "Br 71%, Rb 24%"}, {"frequency_cm-1": 46, "symmetry": "Eu (⊥ c)", "relative_intensity": 1, "raman_active": false, "kinetic_energy": "Br 44%, Rb 39%, Pb 17%"}, {"frequency_cm-1": 48, "symmetry": "A1g", "relative_intensity": null, "raman_active": true, "kinetic_energy": "Rb 66%, Br 34%"}, {"frequency_cm-1": 49, "symmetry": "A2g", "relative_intensity": null, "raman_active": false, "kinetic_energy": "Br 74%, Rb 26%"}, {"frequency_cm-1": 50, "symmetry": "Eu (⊥ c)", "relative_intensity": 0, "raman_active": false, "kinetic_energy": "Rb 59%, Br 36%"}, {"frequency_cm-1": 52, "symmetry": "A2g", "relative_intensity": null, "raman_active": false, "kinetic_energy": "Br 62%, Rb 38%"}, {"frequency_cm-1": 53, "symmetry": "A1u", "relative_intensity": null, "raman_active": false, "kinetic_energy": "Br 69%, Rb 31%"}, {"frequency_cm-1": 56, "symmetry": "A2u (∥ c)", "relative_intensity": 6, "raman_active": false, "kinetic_energy": "Br 74%, Rb 16%"}, {"frequency_cm-1": 56, "symmetry": "Eu (⊥ c)", "relative_intensity": 3, "raman_active": false, "kinetic_energy": "Rb 56%, Br 35%", "motion": "stretches Rb–Br"}, {"frequency_cm-1": 56, "symmetry": "Eg", "relative_intensity": null, "raman_active": true, "kinetic_energy": "Br 59%, Rb 41%"}, {"frequency_cm-1": 58, "symmetry": "Eg", "relative_intensity": null, "raman_active": true, "kinetic_energy": "Rb 90%"}, {"frequency_cm-1": 61, "symmetry": "A2g", "relative_intensity": null, "raman_active": false, "kinetic_energy": "Rb 75%, Br 25%"}, {"frequency_cm-1": 62, "symmetry": "A2u (∥ c)", "relative_intensity": 0, "raman_active": false, "kinetic_energy": "Rb 54%, Pb 24%, Br 21%"}, {"frequency_cm-1": 64, "symmetry": "A1g", "relative_intensity": null, "raman_active": true, "kinetic_energy": "Br 69%, Rb 31%", "motion": "stretches Rb–Br"}, {"frequency_cm-1": 66, "symmetry": "Eu (⊥ c)", "relative_intensity": 4, "raman_active": false, "kinetic_energy": "Br 48%, Rb 43%"}, {"frequency_cm-1": 66, "symmetry": "Eg", "relative_intensity": null, "raman_active": true, "kinetic_energy": "Br 72%, Rb 28%"}, {"frequency_cm-1": 67, "symmetry": "Eu (⊥ c)", "relative_intensity": 1, "raman_active": false, "kinetic_energy": "Br 67%, Rb 23%"}, {"frequency_cm-1": 72, "symmetry": "A1u", "relative_intensity": null, "raman_active": false, "kinetic_energy": "Rb 56%, Br 40%", "motion": "stretches Rb–Br"}, {"frequency_cm-1": 72, "symmetry": "Eg", "relative_intensity": null, "raman_active": true, "kinetic_energy": "Rb 64%, Br 36%", "motion": "stretches Rb–Br"}, {"frequency_cm-1": 74, "symmetry": "A2u (∥ c)", "relative_intensity": 2, "raman_active": false, "kinetic_energy": "Rb 88%", "motion": "stretches Rb–Br"}, {"frequency_cm-1": 75, "symmetry": "Eu (⊥ c)", "relative_intensity": 73, "raman_active": false, "kinetic_energy": "Rb 50%, Br 43%", "motion": "stretches Rb–Br"}, {"frequency_cm-1": 77, "symmetry": "Eg", "relative_intensity": null, "raman_active": true, "kinetic_energy": "Br 83%, Rb 17%", "motion": "stretches Rb–Br"}, {"frequency_cm-1": 78, "symmetry": "Eu (⊥ c)", "relative_intensity": 8, "raman_active": false, "kinetic_energy": "Br 70%, Rb 26%"}, {"frequency_cm-1": 82, "symmetry": "Eg", "relative_intensity": null, "raman_active": true, "kinetic_energy": "Rb 66%, Br 34%", "motion": "stretches Rb–Br"}, {"frequency_cm-1": 86, "symmetry": "A2g", "relative_intensity": null, "raman_active": false, "kinetic_energy": "Rb 86%", "motion": "stretches Rb–Br"}, {"frequency_cm-1": 90, "symmetry": "A1g", "relative_intensity": null, "raman_active": true, "kinetic_energy": "Br 98%"}, {"frequency_cm-1": 92, "symmetry": "A1u", "relative_intensity": null, "raman_active": false, "kinetic_energy": "Br 89%"}, {"frequency_cm-1": 93, "symmetry": "Eu (⊥ c)", "relative_intensity": 0, "raman_active": false, "kinetic_energy": "Br 54%, Rb 38%", "motion": "stretches Rb–Br"}, {"frequency_cm-1": 94, "symmetry": "Eg", "relative_intensity": null, "raman_active": true, "kinetic_energy": "Br 63%, Rb 37%", "motion": "stretches Rb–Br"}, {"frequency_cm-1": 95, "symmetry": "A2u (∥ c)", "relative_intensity": 100, "raman_active": false, "kinetic_energy": "Br 52%, Pb 26%, Rb 21%", "motion": "stretches Rb–Br"}, {"frequency_cm-1": 99, "symmetry": "Eu (⊥ c)", "relative_intensity": 78, "raman_active": false, "kinetic_energy": "Br 47%, Pb 38%"}, {"frequency_cm-1": 108, "symmetry": "A1u", "relative_intensity": null, "raman_active": false, "kinetic_energy": "Br 59%, Pb 41%"}, {"frequency_cm-1": 113, "symmetry": "A2g", "relative_intensity": null, "raman_active": false, "kinetic_energy": "Rb 73%, Br 27%", "motion": "stretches Rb–Br"}, {"frequency_cm-1": 115, "symmetry": "Eg", "relative_intensity": null, "raman_active": true, "kinetic_energy": "Br 98%"}, {"frequency_cm-1": 116, "symmetry": "A2u (∥ c)", "relative_intensity": 0, "raman_active": false, "kinetic_energy": "Rb 62%, Br 24%", "motion": "stretches Rb–Br"}, {"frequency_cm-1": 116, "symmetry": "Eu (⊥ c)", "relative_intensity": 30, "raman_active": false, "kinetic_energy": "Br 58%, Pb 30%"}, {"frequency_cm-1": 122, "symmetry": "Eg", "relative_intensity": null, "raman_active": true, "kinetic_energy": "Br 95%"}, {"frequency_cm-1": 132, "symmetry": "A2g", "relative_intensity": null, "raman_active": false, "kinetic_energy": "Br 99%"}, {"frequency_cm-1": 134, "symmetry": "A1g", "relative_intensity": null, "raman_active": true, "kinetic_energy": "Br 99%"}]}, "ground_state": {"method": "r²SCAN+rVV10", "program": "dft", "energy_above_hull_meV_per_atom": 0, "magnetic_order": "none"}, "notes_on_the_results": {"notes": ["The Born charges, as means over directions and each element's atoms, are 1.20 for Rb, 3.03 for Pb and −1.31 for Br. A line's dipole needn't follow from the mean Born charges, since their principal values run from 0.92 to 1.54 for Rb and from −2.09 to −0.90 for Br."]}, "run_times": {"this_property": ["r²SCAN+rVV10 finite-difference Γ-point phonons with their ground state (22 atoms, 3×3×3 k-mesh): 93 s on 16 vCPUs (AMD EPYC).", "r²SCAN DFPT permittivity and Born charges with their ground state (22 atoms, 3×3×3 k-mesh, further k-points of its own for the field's response): 18 s on 16 vCPUs (AMD EPYC).", "Together these used 30 vCPU-minutes."]}}